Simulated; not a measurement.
{"formula": "CsMn2F6", "space_group": "Imma", "property": "refractive index and optical absorption", "method": {"name": "r²SCAN+U by independent particles, moved to HSE06's gap, without excitons, local fields, phonons or spin–orbit coupling", "program": "dft", "known_error": "We have no test on magnets, and in our tests on 54 other crystals with direct gaps over 1.2 eV, it missed the refractive index measured below the gap by 3% on average."}, "notes": ["HSE06 can hold up moments and open a false gap in a compound that is really a metal, as many with one d electron or a mixed valence are.", "The onsets share the error of HSE06's gap. In our tests on 44 magnetic insulators of 3d metals, HSE06 missed the measured gap, mostly an edge of absorption, by 0.7 eV on average, and was usually too wide.", "Coordinates of k are in the reciprocal axes of the conventional cell.", "The remaining notes are on the crystal's structure and ground state.", "In our tests on five chlorides and bromides, the gap in r²SCAN with a U was up to 1.5 eV too narrow. We have tested no fluoride, whose gap may be several eV too narrow.", "r²SCAN+U can choose the wrong magnetic order, or give one to a crystal that really has none."], "caution": "Some of these results are doubtful; see the notes after them.", "structure": {"cell": {"a": 7.408, "b": 7.728, "c": 10.421}, "sites": [["Cs", "4e", 0, 0.25, 0.6274], ["Mn", "4a", 0, 0, 0], ["Mn", "4c", 0.25, 0.25, 0.25], ["F", "4e", 0, 0.25, 0.3289], ["F", "4e", 0, 0.25, 0.9243], ["F", "16j", 0.183, 0.055, 0.1213]], "relaxed_in": "r²SCAN+U (U = 1.7 eV on Mn)", "starting_structure": "a guess, made by putting other elements into another crystal's structure, and relaxing or resizing it with learned potentials"}, "values": {"refractive_index_at_long_wavelengths": 1.98, "electronic_permittivity": 3.93, "refractive_index_at_589_nm": 1.55, "refractive_index_at_589_nm_by_polarisation": {"along a": 1.76, "along b": 1.3, "along c": 1.73}, "birefringence_at_long_wavelengths": 0.282, "birefringence_at_589_nm": 0.46, "abbe_number": null, "onset_of_direct_absorption_at_1_per_μm_eV": 1.15, "onset_above_band_gap_eV": 0.02, "onset_of_direct_absorption_at_10_per_μm_eV": 1.42, "direct_absorption_at_589_nm_per_μm": 20, "efficiency_of_an_ideal_solar_cell_0.5_μm_thick_by_direct_absorption_percent": 30.9}, "ground_state": {"method": "r²SCAN+U", "program": "dft", "energy_above_hull_meV_per_atom": 0, "magnetic_order": "ferromagnetic"}, "notes_on_the_results": {"notes": ["Every transition is moved up by 0.88 eV, which makes the least direct gap 1.12 eV, as in HSE06. That is also its band gap.", "The transition across r²SCAN+U's least direct gap, at the zone-boundary point k = (0, 0, 1), is weak: its Kane energy 2|p|²/m is 0.17 eV, as a mean over polarisations (0.00 along a, 0.52 along b and 0.00 along c). No transition at that point up to 3.0 eV higher has a mean Kane energy of 1 eV.", "Some polarisation reaches 1 per μm at 1.12 eV, and at 1.38 eV all of them do, a spread of 0.26 eV. By axis, it is first reached at 1.38 eV along a, 1.12 eV along b and 1.25 eV along c.", "Up to 8 eV, the mean ε₂, smoothed by 0.1 eV, has peaks of 5.1 at 1.6 eV, 0.32 at 3.8 eV and 0.31 at 5.7 eV.", "Light of 589 nm lies above the direct gap, so the index there is the real part of a complex one, which we haven't tested and which can change fast with the wavelength. The mean index doesn't rise from 656 nm to 486, where it is 1.93 and 0.72, so it has no Abbe number.", "Sunlight (AM1.5G) offers 43.7 mA/cm² above the band gap of 1.12 eV, of which a film 500 nm thick on a mirror, with no reflection at its front, absorbs 40.5. With only the radiative loss of a perfect absorber with that gap, a film's efficiency would be 30.9%. That is as uncertain as the absorption near the edge.", "The shift exceeds the gap that it corrects, so the strength of the absorption near the edge is uncertain. Where that absorption is strong, the index is uncertain too, even at long wavelengths. In a magnet one shift for all transitions is crude, and those within an ion's own shell, which colour many such crystals, are missing."]}, "run_times": {"this_property": ["HSE06 single point with band energies (18 atoms, 3×3×3 k-mesh, bands at 5 k-points, spin-polarised): 81 s on 16 vCPUs (Intel Xeon).", "r²SCAN+U single point with independent-particle optics (18 atoms, 5×5×5 k-mesh, 171 bands, k·p interpolation between the k-points, spin-polarised): 69 s on 16 vCPUs (Intel Xeon).", "r²SCAN+U single point with independent-particle optics (18 atoms, 5×5×5 k-mesh, 1 k-point for the optics, 42 empty bands, spin-polarised): 48 s on 16 vCPUs (Intel Xeon).", "Together these used 53 vCPU-minutes."]}}